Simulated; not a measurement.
{"formula": "K2Se2", "space_group": "P-62m", "property": "electric field gradients and quadrupole couplings", "method": {"name": "r²SCAN+rVV10", "program": "dft", "known_error": "In our tests on 74 crystals, 83 quadrupole couplings of various elements lay typically 10% from the measured ones, and within 25% four times in five, though small ones can be far off."}, "notes": ["The gradients are for atoms at rest. Vzz is the tensor's principal value of largest size. A coupling is the size of eQVzz/h, for the isotope's tabulated quadrupole moment Q (Stone, IAEA, INDC(NDS)-0833, 2021). A site's number counts its element's sites in the structure's order."], "caution": "The crystal's structure or ground state is in some doubt; see the notes after the results.", "values": {"sites": {"K1": {"Vzz_1e21_V_per_m2": 0.116, "asymmetry": 0.05, "Vzz_axis": "along c", "isotope": "39K", "quadrupole_coupling_size_MHz": 0.169, "highest_NQR_line_MHz": 0.085}, "K2": {"Vzz_1e21_V_per_m2": -0.109, "asymmetry": 0.17, "Vzz_axis": "along c", "isotope": "39K", "quadrupole_coupling_size_MHz": 0.159, "highest_NQR_line_MHz": 0.08}, "Se1": {"Vzz_1e21_V_per_m2": 62.2, "asymmetry": 0.0}, "Se2": {"Vzz_1e21_V_per_m2": 62.8, "asymmetry": 0.0}}}, "structure": {"cell": {"a": 8.842, "c": 5.995}, "sites": [["K", "3f", 0.3146, 0, 0], ["K", "3g", 0.6489, 0, 0.5], ["Se", "2e", 0, 0, 0.2994], ["Se", "4h", "1/3", "2/3", 0.2019]], "relaxed_in": "r²SCAN+rVV10", "starting_structure": "a calculated one from the Materials Project"}, "ground_state": {"method": "r²SCAN+rVV10", "program": "dft", "energy_above_hull_meV_per_atom": 0, "magnetic_order": "none"}, "notes_on_the_results": {"notes": ["The remaining notes are on the crystal's structure and ground state.", "At its size, the gap in r²SCAN+rVV10 is typically 20 to 40% too narrow, by our tests, and can be under half the real one."]}, "run_times": {"this_property": ["r²SCAN+rVV10 single point with electric field gradients (12 atoms, 175 k-points): 31 s on 4 vCPUs (AMD EPYC)."]}}